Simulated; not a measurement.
{"series": "the O vacancy in a stack of amorphous SiO₂ on β-Ga₂O₃(010), by its depth at interface 1, β-Ga₂O₃(010) under amorphous SiO₂", "what_changes": "its depth, and with it the local bonds and strain, and the potential of any built-in field, which in a glass is an accident of this small cell", "about": "These values are gathered from the members' own records, and the series may have further members that aren't given here. A pair of members is compared in the methods that have both. The methods disagree on it if two put it in opposite orders, each by more than any stated margin, and it's otherwise too close to tell if one is within that margin. Signs are counted likewise. A percentage is null where the mean size is within the margin. Agreement between methods doesn't show that they're right.", "quantities": [{"quantity": "the level +2/+1, in eV over the valence edge of β-Ga₂O₃", "methods_and_checks": ["Plane-wave PAW DFT, with waves that fade out about a cutoff of 510 eV and end at 561, the one k-point (¼, ¼, ¼) and 0.01 eV of Gaussian smearing. The meta-GGA r²SCAN and the screened hybrid HSE06 each relaxed all the atoms, at a fixed lattice. Each cell is a periodic stack of 200 to 350 atoms or so, and a charge's images are corrected for in a model of layered dielectrics. Each charge has the lowest form that a search found near that site with the charge kept at the defect. Where a level lies outside the stack's gap, one of its charges is only metastable, and may lie several eV over a form that gives its carrier to the bands. A layer's band edges are calculated apart, in the same functional on a k-mesh, and lined up by the potential at its inner atoms. They are the bulk material's, and lack a thin layer's confinement, though a monolayer's are those of the lone sheet. A crystal's have r²SCAN's shift from spin–orbit coupling, which nothing else has, and a glass's lie in the tails of its bands. Against 10 measured levels of dangling bonds at Si and SiC under SiO₂, HSE06 was 0.58 eV off on average (28% of the gap). That failed our check, as it did no better between like cases than predicting no change. On Si its +1/0 levels were on average 0.31 eV too low (28%), and its 0/−1 levels 0.13 eV too high (12%). On SiC those of a C adatom over a second-layer C, which may not be the measured centre, were 2.01 eV too high (62%). Against 46 measured levels of main-group defects in bulk crystals, placed in the middle of such stacks' channels, HSE06 gave a value for 43, and was 0.13 eV off on average (7% of the gap). That missed our marks, but beat predicting no change between like cases. Against 24 measured levels of transition metals placed likewise, HSE06 was 0.18 eV off on average (13% of the gap). That passed our check. Against 9 measured levels in insulators, which are less surely assigned, HSE06 gave a value for 7, and was 0.54 eV off on average (8% of the insulator's calculated gap), mostly too low. That missed our marks, but beat predicting no change between like cases. Against 36 measured valence offsets at insulators, HSE06 was 0.73 eV off on average (36% of their size), mostly too low. That missed our marks, but beat predicting no change between like cases. HSE06's isotropic hyperfine couplings were a median of 22% from 9 measured ones. That missed our marks, but beat predicting no change between like cases."], "members": [{"member": "5.3 Å into the β-Ga₂O₃ from interface 1, β-Ga₂O₃(010) under amorphous SiO₂ (at O73, which was bonded to three Ga)", "note": "In HSE06 these two charges are never the lowest together. In charge 0 the atoms ended in different forms in HSE06 and r²SCAN, so part of their difference is one of structure.", "HSE06": 3.23, "HISS": 3.97, "TASK": 2.38, "r²SCAN": 2.24}, {"member": "3.7 Å into the β-Ga₂O₃ from interface 1, β-Ga₂O₃(010) under amorphous SiO₂ (at O99, which was bonded to three Ga)", "note": "In HSE06 these two charges are never the lowest together.", "HSE06": 3.34, "HISS": 4.13, "TASK": 2.46, "r²SCAN": 2.32}, {"member": "2.4 Å into the β-Ga₂O₃ from interface 1, β-Ga₂O₃(010) under amorphous SiO₂ (at O134, which was bonded to four Ga)", "note": "In HSE06 these two charges are never the lowest together.", "HSE06": 3.7, "HISS": 4.43, "TASK": 2.99, "r²SCAN": 2.75}, {"member": "0.9 Å into the β-Ga₂O₃ from interface 1, β-Ga₂O₃(010) under amorphous SiO₂ (at O220, which was bonded to three Ga)", "note": "In HSE06 these two charges are never the lowest together.", "HSE06": 3.09, "HISS": 3.81, "TASK": 2.23, "r²SCAN": 2.06}, {"member": "0.8 Å into the β-Ga₂O₃ from interface 1, β-Ga₂O₃(010) under amorphous SiO₂ (at O229, which was bonded to two Ga and one Si)", "note": "In HSE06 these two charges are never the lowest together. In HSE06's charge +2 the stack has rebonded well beyond the defect, and an atom over 5 Å away has moved by over 1 Å. Its energy and levels include that rearrangement.", "HSE06": 3.16, "HISS": 3.93, "TASK": 2.19, "r²SCAN": 2.19}, {"member": "0.4 Å into the amorphous SiO₂ from interface 1, β-Ga₂O₃(010) under amorphous SiO₂ (at O270, which was bonded to two Ga and one Si)", "note": "In HSE06 these two charges are never the lowest together. A cell of twice the area moves HSE06's energy of charge +2 by -0.29 eV and +1 by -0.28 eV, so the values aren't converged to better than that.", "HSE06": 3.75, "HISS": 4.48, "TASK": 2.95, "r²SCAN": 2.75}, {"member": "1.5 Å into the amorphous SiO₂ from interface 1, β-Ga₂O₃(010) under amorphous SiO₂ (at O239, which was bonded to two Si)", "note": "In HSE06 these two charges are never the lowest together. In HSE06's charge +2 and +1 the stack has rebonded well beyond the defect, and an atom over 5 Å away has moved by over 1 Å. Its energy and levels include that rearrangement.", "HSE06": 2.96, "HISS": 3.63, "TASK": 2.27, "r²SCAN": 2.0}, {"member": "3.1 Å into the amorphous SiO₂ from interface 1, β-Ga₂O₃(010) under amorphous SiO₂ (at O248, which was bonded to two Si)", "note": "In HSE06 these two charges are never the lowest together. In r²SCAN charge +2 lies 0.79 eV lower, by its relaxation alone, once the defect has moved to a site nearby, which isn't counted here. In r²SCAN charge +1 lies 1.13 eV lower, by its relaxation alone, once the defect has moved to a site nearby, which isn't counted here.", "HSE06": 3.1, "HISS": 3.77, "TASK": 1.96, "r²SCAN": 2.04}, {"member": "4.3 Å into the amorphous SiO₂ from interface 1, β-Ga₂O₃(010) under amorphous SiO₂ (at O272, which was bonded to two Si)", "note": "In HSE06 these two charges are never the lowest together. In r²SCAN charge +2 lies 0.33 eV lower, by its relaxation alone, once the defect has moved to a site nearby, which isn't counted here. A cell of twice the area moves HSE06's energy of charge +2 by +0.24 eV, so the values aren't converged to better than that.", "HSE06": 3.29, "HISS": 3.96, "TASK": 2.33, "r²SCAN": 2.26}, {"member": "5.8 Å into the amorphous SiO₂ from interface 1, β-Ga₂O₃(010) under amorphous SiO₂ (at O247, which was bonded to two Si)", "note": "In HSE06 these two charges are never the lowest together. In HSE06's charge +2 the stack has rebonded well beyond the defect, and an atom over 5 Å away has moved by over 1 Å. Its energy and levels include that rearrangement. A cell of twice the area moves HSE06's energy of charge +2 by +0.35 eV, so the values aren't converged to better than that.", "HSE06": 3.11, "HISS": 3.65, "TASK": 2.22, "r²SCAN": 2.3}], "agreement": {"margin": 0.05, "HISS against HSE06": {"on_each_member's_sign": {"agree": 10, "disagree": 0}, "on_each_pair's_order": {"agree": 35, "disagree": 0, "too_close_to_tell": 10}, "mean_difference": 0.703, "mean_absolute_difference_as_percent_of_the_mean_size": 21.5, "mean_absolute_difference_in_changes_between_members_as_percent_of_their_mean_size": 26.5}, "TASK against HSE06": {"on_each_member's_sign": {"agree": 10, "disagree": 0}, "on_each_pair's_order": {"agree": 33, "disagree": 2, "too_close_to_tell": 10}, "mean_difference": -0.875, "mean_absolute_difference_as_percent_of_the_mean_size": 26.7, "mean_absolute_difference_in_changes_between_members_as_percent_of_their_mean_size": 51.6}, "r²SCAN against HSE06": {"on_each_member's_sign": {"agree": 10, "disagree": 0}, "on_each_pair's_order": {"agree": 33, "disagree": 1, "too_close_to_tell": 11}, "mean_difference": -0.982, "mean_absolute_difference_as_percent_of_the_mean_size": 30.0, "mean_absolute_difference_in_changes_between_members_as_percent_of_their_mean_size": 25.2}}}, {"quantity": "the level +2/0, in eV over the valence edge of β-Ga₂O₃", "methods_and_checks": ["Plane-wave PAW DFT, with waves that fade out about a cutoff of 510 eV and end at 561, the one k-point (¼, ¼, ¼) and 0.01 eV of Gaussian smearing. The meta-GGA r²SCAN and the screened hybrid HSE06 each relaxed all the atoms, at a fixed lattice. Each cell is a periodic stack of 200 to 350 atoms or so, and a charge's images are corrected for in a model of layered dielectrics. Each charge has the lowest form that a search found near that site with the charge kept at the defect. Where a level lies outside the stack's gap, one of its charges is only metastable, and may lie several eV over a form that gives its carrier to the bands. A layer's band edges are calculated apart, in the same functional on a k-mesh, and lined up by the potential at its inner atoms. They are the bulk material's, and lack a thin layer's confinement, though a monolayer's are those of the lone sheet. A crystal's have r²SCAN's shift from spin–orbit coupling, which nothing else has, and a glass's lie in the tails of its bands. Against 10 measured levels of dangling bonds at Si and SiC under SiO₂, HSE06 was 0.58 eV off on average (28% of the gap). That failed our check, as it did no better between like cases than predicting no change. On Si its +1/0 levels were on average 0.31 eV too low (28%), and its 0/−1 levels 0.13 eV too high (12%). On SiC those of a C adatom over a second-layer C, which may not be the measured centre, were 2.01 eV too high (62%). Against 46 measured levels of main-group defects in bulk crystals, placed in the middle of such stacks' channels, HSE06 gave a value for 43, and was 0.13 eV off on average (7% of the gap). That missed our marks, but beat predicting no change between like cases. Against 24 measured levels of transition metals placed likewise, HSE06 was 0.18 eV off on average (13% of the gap). That passed our check. Against 9 measured levels in insulators, which are less surely assigned, HSE06 gave a value for 7, and was 0.54 eV off on average (8% of the insulator's calculated gap), mostly too low. That missed our marks, but beat predicting no change between like cases. Against 36 measured valence offsets at insulators, HSE06 was 0.73 eV off on average (36% of their size), mostly too low. That missed our marks, but beat predicting no change between like cases. HSE06's isotropic hyperfine couplings were a median of 22% from 9 measured ones. That missed our marks, but beat predicting no change between like cases."], "members": [{"member": "5.3 Å into the β-Ga₂O₃ from interface 1, β-Ga₂O₃(010) under amorphous SiO₂ (at O73, which was bonded to three Ga)", "note": "In charge 0 the atoms ended in different forms in HSE06 and r²SCAN, so part of their difference is one of structure.", "HSE06": 2.89, "HISS": 3.59, "TASK": 2.14, "r²SCAN": 1.98}, {"member": "3.7 Å into the β-Ga₂O₃ from interface 1, β-Ga₂O₃(010) under amorphous SiO₂ (at O99, which was bonded to three Ga)", "HSE06": 3.08, "HISS": 3.86, "TASK": 2.28, "r²SCAN": 2.13}, {"member": "2.4 Å into the β-Ga₂O₃ from interface 1, β-Ga₂O₃(010) under amorphous SiO₂ (at O134, which was bonded to four Ga)", "HSE06": 3.31, "HISS": 4.04, "TASK": 2.61, "r²SCAN": 2.42}, {"member": "0.9 Å into the β-Ga₂O₃ from interface 1, β-Ga₂O₃(010) under amorphous SiO₂ (at O220, which was bonded to three Ga)", "HSE06": 2.85, "HISS": 3.58, "TASK": 2.07, "r²SCAN": 1.9}, {"member": "0.8 Å into the β-Ga₂O₃ from interface 1, β-Ga₂O₃(010) under amorphous SiO₂ (at O229, which was bonded to two Ga and one Si)", "note": "In HSE06's charge +2 the stack has rebonded well beyond the defect, and an atom over 5 Å away has moved by over 1 Å. Its energy and levels include that rearrangement.", "HSE06": 3.01, "HISS": 3.68, "TASK": 2.27, "r²SCAN": 2.06}, {"member": "0.4 Å into the amorphous SiO₂ from interface 1, β-Ga₂O₃(010) under amorphous SiO₂ (at O270, which was bonded to two Ga and one Si)", "note": "A cell of twice the area moves HSE06's energy of charge +2 by -0.29 eV and +1 by -0.28 eV, so the values aren't converged to better than that.", "HSE06": 3.1, "HISS": 3.79, "TASK": 2.41, "r²SCAN": 2.17}, {"member": "1.5 Å into the amorphous SiO₂ from interface 1, β-Ga₂O₃(010) under amorphous SiO₂ (at O239, which was bonded to two Si)", "note": "In HSE06's charge +2 and +1 the stack has rebonded well beyond the defect, and an atom over 5 Å away has moved by over 1 Å. Its energy and levels include that rearrangement.", "HSE06": 1.96, "HISS": 2.67, "TASK": 1.12, "r²SCAN": 1.05}, {"member": "3.1 Å into the amorphous SiO₂ from interface 1, β-Ga₂O₃(010) under amorphous SiO₂ (at O248, which was bonded to two Si)", "note": "In r²SCAN charge +2 lies 0.79 eV lower, by its relaxation alone, once the defect has moved to a site nearby, which isn't counted here. In r²SCAN charge +1 lies 1.13 eV lower, by its relaxation alone, once the defect has moved to a site nearby, which isn't counted here.", "HSE06": 2.11, "HISS": 2.75, "TASK": 1.27, "r²SCAN": 1.21}, {"member": "4.3 Å into the amorphous SiO₂ from interface 1, β-Ga₂O₃(010) under amorphous SiO₂ (at O272, which was bonded to two Si)", "note": "In r²SCAN charge +2 lies 0.33 eV lower, by its relaxation alone, once the defect has moved to a site nearby, which isn't counted here. A cell of twice the area moves HSE06's energy of charge +2 by +0.24 eV, so the values aren't converged to better than that.", "HSE06": 2.28, "HISS": 2.95, "TASK": 1.51, "r²SCAN": 1.39}, {"member": "5.8 Å into the amorphous SiO₂ from interface 1, β-Ga₂O₃(010) under amorphous SiO₂ (at O247, which was bonded to two Si)", "note": "In HSE06's charge +2 the stack has rebonded well beyond the defect, and an atom over 5 Å away has moved by over 1 Å. Its energy and levels include that rearrangement. A cell of twice the area moves HSE06's energy of charge +2 by +0.35 eV, so the values aren't converged to better than that.", "HSE06": 2.42, "HISS": 3.06, "TASK": 1.7, "r²SCAN": 1.62}], "agreement": {"margin": 0.05, "HISS against HSE06": {"on_each_member's_sign": {"agree": 10, "disagree": 0}, "on_each_pair's_order": {"agree": 43, "disagree": 0, "too_close_to_tell": 2}, "mean_difference": 0.696, "mean_absolute_difference_as_percent_of_the_mean_size": 25.8, "mean_absolute_difference_in_changes_between_members_as_percent_of_their_mean_size": 9.3}, "TASK against HSE06": {"on_each_member's_sign": {"agree": 10, "disagree": 0}, "on_each_pair's_order": {"agree": 42, "disagree": 0, "too_close_to_tell": 3}, "mean_difference": -0.763, "mean_absolute_difference_as_percent_of_the_mean_size": 28.2, "mean_absolute_difference_in_changes_between_members_as_percent_of_their_mean_size": 11.5}, "r²SCAN against HSE06": {"on_each_member's_sign": {"agree": 10, "disagree": 0}, "on_each_pair's_order": {"agree": 43, "disagree": 0, "too_close_to_tell": 2}, "mean_difference": -0.908, "mean_absolute_difference_as_percent_of_the_mean_size": 33.6, "mean_absolute_difference_in_changes_between_members_as_percent_of_their_mean_size": 8.7}}}, {"quantity": "the level +1/0, in eV over the valence edge of β-Ga₂O₃", "methods_and_checks": ["Plane-wave PAW DFT, with waves that fade out about a cutoff of 510 eV and end at 561, the one k-point (¼, ¼, ¼) and 0.01 eV of Gaussian smearing. The meta-GGA r²SCAN and the screened hybrid HSE06 each relaxed all the atoms, at a fixed lattice. Each cell is a periodic stack of 200 to 350 atoms or so, and a charge's images are corrected for in a model of layered dielectrics. Each charge has the lowest form that a search found near that site with the charge kept at the defect. Where a level lies outside the stack's gap, one of its charges is only metastable, and may lie several eV over a form that gives its carrier to the bands. A layer's band edges are calculated apart, in the same functional on a k-mesh, and lined up by the potential at its inner atoms. They are the bulk material's, and lack a thin layer's confinement, though a monolayer's are those of the lone sheet. A crystal's have r²SCAN's shift from spin–orbit coupling, which nothing else has, and a glass's lie in the tails of its bands. Against 10 measured levels of dangling bonds at Si and SiC under SiO₂, HSE06 was 0.58 eV off on average (28% of the gap). That failed our check, as it did no better between like cases than predicting no change. On Si its +1/0 levels were on average 0.31 eV too low (28%), and its 0/−1 levels 0.13 eV too high (12%). On SiC those of a C adatom over a second-layer C, which may not be the measured centre, were 2.01 eV too high (62%). Against 46 measured levels of main-group defects in bulk crystals, placed in the middle of such stacks' channels, HSE06 gave a value for 43, and was 0.13 eV off on average (7% of the gap). That missed our marks, but beat predicting no change between like cases. Against 24 measured levels of transition metals placed likewise, HSE06 was 0.18 eV off on average (13% of the gap). That passed our check. Against 9 measured levels in insulators, which are less surely assigned, HSE06 gave a value for 7, and was 0.54 eV off on average (8% of the insulator's calculated gap), mostly too low. That missed our marks, but beat predicting no change between like cases. Against 36 measured valence offsets at insulators, HSE06 was 0.73 eV off on average (36% of their size), mostly too low. That missed our marks, but beat predicting no change between like cases. HSE06's isotropic hyperfine couplings were a median of 22% from 9 measured ones. That missed our marks, but beat predicting no change between like cases."], "members": [{"member": "5.3 Å into the β-Ga₂O₃ from interface 1, β-Ga₂O₃(010) under amorphous SiO₂ (at O73, which was bonded to three Ga)", "note": "In HSE06 these two charges are never the lowest together. In charge 0 the atoms ended in different forms in HSE06 and r²SCAN, so part of their difference is one of structure.", "HSE06": 2.55, "HISS": 3.22, "TASK": 1.91, "r²SCAN": 1.71}, {"member": "3.7 Å into the β-Ga₂O₃ from interface 1, β-Ga₂O₃(010) under amorphous SiO₂ (at O99, which was bonded to three Ga)", "note": "In HSE06 these two charges are never the lowest together.", "HSE06": 2.82, "HISS": 3.58, "TASK": 2.09, "r²SCAN": 1.94}, {"member": "2.4 Å into the β-Ga₂O₃ from interface 1, β-Ga₂O₃(010) under amorphous SiO₂ (at O134, which was bonded to four Ga)", "note": "In HSE06 these two charges are never the lowest together.", "HSE06": 2.93, "HISS": 3.65, "TASK": 2.23, "r²SCAN": 2.09}, {"member": "0.9 Å into the β-Ga₂O₃ from interface 1, β-Ga₂O₃(010) under amorphous SiO₂ (at O220, which was bonded to three Ga)", "note": "In HSE06 these two charges are never the lowest together.", "HSE06": 2.6, "HISS": 3.34, "TASK": 1.91, "r²SCAN": 1.74}, {"member": "0.8 Å into the β-Ga₂O₃ from interface 1, β-Ga₂O₃(010) under amorphous SiO₂ (at O229, which was bonded to two Ga and one Si)", "note": "In HSE06 these two charges are never the lowest together. In HSE06's charge +2 the stack has rebonded well beyond the defect, and an atom over 5 Å away has moved by over 1 Å. Its energy and levels include that rearrangement.", "HSE06": 2.86, "HISS": 3.43, "TASK": 2.36, "r²SCAN": 1.92}, {"member": "0.4 Å into the amorphous SiO₂ from interface 1, β-Ga₂O₃(010) under amorphous SiO₂ (at O270, which was bonded to two Ga and one Si)", "note": "In HSE06 these two charges are never the lowest together. A cell of twice the area moves HSE06's energy of charge +2 by -0.29 eV and +1 by -0.28 eV, so the values aren't converged to better than that.", "HSE06": 2.44, "HISS": 3.1, "TASK": 1.87, "r²SCAN": 1.59}, {"member": "1.5 Å into the amorphous SiO₂ from interface 1, β-Ga₂O₃(010) under amorphous SiO₂ (at O239, which was bonded to two Si)", "note": "In HSE06 these two charges are never the lowest together. In HSE06's charge +2 and +1 the stack has rebonded well beyond the defect, and an atom over 5 Å away has moved by over 1 Å. Its energy and levels include that rearrangement.", "HSE06": 0.95, "HISS": 1.72, "TASK": -0.03, "r²SCAN": 0.1}, {"member": "3.1 Å into the amorphous SiO₂ from interface 1, β-Ga₂O₃(010) under amorphous SiO₂ (at O248, which was bonded to two Si)", "note": "In HSE06 these two charges are never the lowest together. In r²SCAN charge +2 lies 0.79 eV lower, by its relaxation alone, once the defect has moved to a site nearby, which isn't counted here. In r²SCAN charge +1 lies 1.13 eV lower, by its relaxation alone, once the defect has moved to a site nearby, which isn't counted here.", "HSE06": 1.13, "HISS": 1.73, "TASK": 0.57, "r²SCAN": 0.38}, {"member": "4.3 Å into the amorphous SiO₂ from interface 1, β-Ga₂O₃(010) under amorphous SiO₂ (at O272, which was bonded to two Si)", "note": "In HSE06 these two charges are never the lowest together. In r²SCAN charge +2 lies 0.33 eV lower, by its relaxation alone, once the defect has moved to a site nearby, which isn't counted here. A cell of twice the area moves HSE06's energy of charge +2 by +0.24 eV, so the values aren't converged to better than that.", "HSE06": 1.27, "HISS": 1.93, "TASK": 0.7, "r²SCAN": 0.53}, {"member": "5.8 Å into the amorphous SiO₂ from interface 1, β-Ga₂O₃(010) under amorphous SiO₂ (at O247, which was bonded to two Si)", "note": "In HSE06 these two charges are never the lowest together. In HSE06's charge +2 the stack has rebonded well beyond the defect, and an atom over 5 Å away has moved by over 1 Å. Its energy and levels include that rearrangement. A cell of twice the area moves HSE06's energy of charge +2 by +0.35 eV, so the values aren't converged to better than that.", "HSE06": 1.74, "HISS": 2.47, "TASK": 1.18, "r²SCAN": 0.94}], "agreement": {"margin": 0.05, "HISS against HSE06": {"on_each_member's_sign": {"agree": 10, "disagree": 0}, "on_each_pair's_order": {"agree": 42, "disagree": 0, "too_close_to_tell": 3}, "mean_difference": 0.688, "mean_absolute_difference_as_percent_of_the_mean_size": 32.3, "mean_absolute_difference_in_changes_between_members_as_percent_of_their_mean_size": 8.9}, "TASK against HSE06": {"on_each_member's_sign": {"agree": 9, "disagree": 0, "too_close_to_tell": 1}, "on_each_pair's_order": {"agree": 40, "disagree": 1, "too_close_to_tell": 4}, "mean_difference": -0.65, "mean_absolute_difference_as_percent_of_the_mean_size": 30.5, "mean_absolute_difference_in_changes_between_members_as_percent_of_their_mean_size": 16.4}, "r²SCAN against HSE06": {"on_each_member's_sign": {"agree": 10, "disagree": 0}, "on_each_pair's_order": {"agree": 43, "disagree": 0, "too_close_to_tell": 2}, "mean_difference": -0.835, "mean_absolute_difference_as_percent_of_the_mean_size": 39.2, "mean_absolute_difference_in_changes_between_members_as_percent_of_their_mean_size": 7.6}}}, {"quantity": "the formation energy of charge +2, in eV, with atoms exchanged with their elements and the Fermi level at the valence edge of β-Ga₂O₃", "methods_and_checks": ["Plane-wave PAW DFT, with waves that fade out about a cutoff of 510 eV and end at 561, the one k-point (¼, ¼, ¼) and 0.01 eV of Gaussian smearing. The meta-GGA r²SCAN and the screened hybrid HSE06 each relaxed all the atoms, at a fixed lattice. Each cell is a periodic stack of 200 to 350 atoms or so, and a charge's images are corrected for in a model of layered dielectrics. Each charge has the lowest form that a search found near that site with the charge kept at the defect. Where a level lies outside the stack's gap, one of its charges is only metastable, and may lie several eV over a form that gives its carrier to the bands. A layer's band edges are calculated apart, in the same functional on a k-mesh, and lined up by the potential at its inner atoms. They are the bulk material's, and lack a thin layer's confinement, though a monolayer's are those of the lone sheet. A crystal's have r²SCAN's shift from spin–orbit coupling, which nothing else has, and a glass's lie in the tails of its bands. Against 10 measured levels of dangling bonds at Si and SiC under SiO₂, HSE06 was 0.58 eV off on average (28% of the gap). That failed our check, as it did no better between like cases than predicting no change. On Si its +1/0 levels were on average 0.31 eV too low (28%), and its 0/−1 levels 0.13 eV too high (12%). On SiC those of a C adatom over a second-layer C, which may not be the measured centre, were 2.01 eV too high (62%). Against 46 measured levels of main-group defects in bulk crystals, placed in the middle of such stacks' channels, HSE06 gave a value for 43, and was 0.13 eV off on average (7% of the gap). That missed our marks, but beat predicting no change between like cases. Against 24 measured levels of transition metals placed likewise, HSE06 was 0.18 eV off on average (13% of the gap). That passed our check. Against 9 measured levels in insulators, which are less surely assigned, HSE06 gave a value for 7, and was 0.54 eV off on average (8% of the insulator's calculated gap), mostly too low. That missed our marks, but beat predicting no change between like cases. Against 36 measured valence offsets at insulators, HSE06 was 0.73 eV off on average (36% of their size), mostly too low. That missed our marks, but beat predicting no change between like cases. HSE06's isotropic hyperfine couplings were a median of 22% from 9 measured ones. That missed our marks, but beat predicting no change between like cases."], "members": [{"member": "5.3 Å into the β-Ga₂O₃ from interface 1, β-Ga₂O₃(010) under amorphous SiO₂ (at O73, which was bonded to three Ga)", "note": "In charge 0 the atoms ended in different forms in HSE06 and r²SCAN, so part of their difference is one of structure.", "HSE06": -1.19, "HISS": -2.16, "r²SCAN": 0.83}, {"member": "3.7 Å into the β-Ga₂O₃ from interface 1, β-Ga₂O₃(010) under amorphous SiO₂ (at O99, which was bonded to three Ga)", "HSE06": -1.52, "HISS": -2.67, "r²SCAN": 0.59}, {"member": "2.4 Å into the β-Ga₂O₃ from interface 1, β-Ga₂O₃(010) under amorphous SiO₂ (at O134, which was bonded to four Ga)", "HSE06": -2.62, "HISS": -3.58}, {"member": "0.9 Å into the β-Ga₂O₃ from interface 1, β-Ga₂O₃(010) under amorphous SiO₂ (at O220, which was bonded to three Ga)", "HSE06": -1.42, "HISS": -2.42}, {"member": "0.8 Å into the β-Ga₂O₃ from interface 1, β-Ga₂O₃(010) under amorphous SiO₂ (at O229, which was bonded to two Ga and one Si)", "note": "In HSE06's charge +2 the stack has rebonded well beyond the defect, and an atom over 5 Å away has moved by over 1 Å. Its energy and levels include that rearrangement.", "HSE06": -0.85, "HISS": -1.76, "r²SCAN": 1.17}, {"member": "0.4 Å into the amorphous SiO₂ from interface 1, β-Ga₂O₃(010) under amorphous SiO₂ (at O270, which was bonded to two Ga and one Si)", "note": "A cell of twice the area moves HSE06's energy of charge +2 by -0.29 eV and +1 by -0.28 eV, so the values aren't converged to better than that.", "HSE06": -1.71, "HISS": -2.69, "r²SCAN": 0.25}, {"member": "1.5 Å into the amorphous SiO₂ from interface 1, β-Ga₂O₃(010) under amorphous SiO₂ (at O239, which was bonded to two Si)", "note": "In HSE06's charge +2 and +1 the stack has rebonded well beyond the defect, and an atom over 5 Å away has moved by over 1 Å. Its energy and levels include that rearrangement.", "HSE06": 1.45, "HISS": 0.49, "r²SCAN": 3.4}, {"member": "3.1 Å into the amorphous SiO₂ from interface 1, β-Ga₂O₃(010) under amorphous SiO₂ (at O248, which was bonded to two Si)", "note": "In r²SCAN charge +2 lies 0.79 eV lower, by its relaxation alone, once the defect has moved to a site nearby, which isn't counted here. In r²SCAN charge +1 lies 1.13 eV lower, by its relaxation alone, once the defect has moved to a site nearby, which isn't counted here.", "HISS": -0.01, "r²SCAN": 2.78}, {"member": "4.3 Å into the amorphous SiO₂ from interface 1, β-Ga₂O₃(010) under amorphous SiO₂ (at O272, which was bonded to two Si)", "note": "In r²SCAN charge +2 lies 0.33 eV lower, by its relaxation alone, once the defect has moved to a site nearby, which isn't counted here. A cell of twice the area moves HSE06's energy of charge +2 by +0.24 eV, so the values aren't converged to better than that.", "HSE06": 0.44, "HISS": -0.46, "r²SCAN": 2.43}, {"member": "5.8 Å into the amorphous SiO₂ from interface 1, β-Ga₂O₃(010) under amorphous SiO₂ (at O247, which was bonded to two Si)", "note": "In HSE06's charge +2 the stack has rebonded well beyond the defect, and an atom over 5 Å away has moved by over 1 Å. Its energy and levels include that rearrangement. A cell of twice the area moves HSE06's energy of charge +2 by +0.35 eV, so the values aren't converged to better than that.", "HSE06": 0.57, "HISS": -0.22, "r²SCAN": 2.36}]}, {"quantity": "the formation energy of charge +1, in eV, with atoms exchanged with their elements and the Fermi level at the valence edge of β-Ga₂O₃", "methods_and_checks": ["Plane-wave PAW DFT, with waves that fade out about a cutoff of 510 eV and end at 561, the one k-point (¼, ¼, ¼) and 0.01 eV of Gaussian smearing. The meta-GGA r²SCAN and the screened hybrid HSE06 each relaxed all the atoms, at a fixed lattice. Each cell is a periodic stack of 200 to 350 atoms or so, and a charge's images are corrected for in a model of layered dielectrics. Each charge has the lowest form that a search found near that site with the charge kept at the defect. Where a level lies outside the stack's gap, one of its charges is only metastable, and may lie several eV over a form that gives its carrier to the bands. A layer's band edges are calculated apart, in the same functional on a k-mesh, and lined up by the potential at its inner atoms. They are the bulk material's, and lack a thin layer's confinement, though a monolayer's are those of the lone sheet. A crystal's have r²SCAN's shift from spin–orbit coupling, which nothing else has, and a glass's lie in the tails of its bands. Against 10 measured levels of dangling bonds at Si and SiC under SiO₂, HSE06 was 0.58 eV off on average (28% of the gap). That failed our check, as it did no better between like cases than predicting no change. On Si its +1/0 levels were on average 0.31 eV too low (28%), and its 0/−1 levels 0.13 eV too high (12%). On SiC those of a C adatom over a second-layer C, which may not be the measured centre, were 2.01 eV too high (62%). Against 46 measured levels of main-group defects in bulk crystals, placed in the middle of such stacks' channels, HSE06 gave a value for 43, and was 0.13 eV off on average (7% of the gap). That missed our marks, but beat predicting no change between like cases. Against 24 measured levels of transition metals placed likewise, HSE06 was 0.18 eV off on average (13% of the gap). That passed our check. Against 9 measured levels in insulators, which are less surely assigned, HSE06 gave a value for 7, and was 0.54 eV off on average (8% of the insulator's calculated gap), mostly too low. That missed our marks, but beat predicting no change between like cases. Against 36 measured valence offsets at insulators, HSE06 was 0.73 eV off on average (36% of their size), mostly too low. That missed our marks, but beat predicting no change between like cases. HSE06's isotropic hyperfine couplings were a median of 22% from 9 measured ones. That missed our marks, but beat predicting no change between like cases."], "members": [{"member": "5.3 Å into the β-Ga₂O₃ from interface 1, β-Ga₂O₃(010) under amorphous SiO₂ (at O73, which was bonded to three Ga)", "note": "In charge 0 the atoms ended in different forms in HSE06 and r²SCAN, so part of their difference is one of structure.", "HSE06": 2.05, "HISS": 1.81, "r²SCAN": 3.08}, {"member": "3.7 Å into the β-Ga₂O₃ from interface 1, β-Ga₂O₃(010) under amorphous SiO₂ (at O99, which was bonded to three Ga)", "HSE06": 1.82, "HISS": 1.45, "r²SCAN": 2.91}, {"member": "2.4 Å into the β-Ga₂O₃ from interface 1, β-Ga₂O₃(010) under amorphous SiO₂ (at O134, which was bonded to four Ga)", "HSE06": 1.08, "HISS": 0.86, "r²SCAN": 2.12}, {"member": "0.9 Å into the β-Ga₂O₃ from interface 1, β-Ga₂O₃(010) under amorphous SiO₂ (at O220, which was bonded to three Ga)", "HSE06": 1.67, "HISS": 1.39, "r²SCAN": 2.69}, {"member": "0.8 Å into the β-Ga₂O₃ from interface 1, β-Ga₂O₃(010) under amorphous SiO₂ (at O229, which was bonded to two Ga and one Si)", "note": "In HSE06's charge +2 the stack has rebonded well beyond the defect, and an atom over 5 Å away has moved by over 1 Å. Its energy and levels include that rearrangement.", "HSE06": 2.31, "HISS": 2.17, "r²SCAN": 3.36}, {"member": "0.4 Å into the amorphous SiO₂ from interface 1, β-Ga₂O₃(010) under amorphous SiO₂ (at O270, which was bonded to two Ga and one Si)", "note": "A cell of twice the area moves HSE06's energy of charge +2 by -0.29 eV and +1 by -0.28 eV, so the values aren't converged to better than that.", "HSE06": 2.04, "HISS": 1.79, "r²SCAN": 3.0}, {"member": "1.5 Å into the amorphous SiO₂ from interface 1, β-Ga₂O₃(010) under amorphous SiO₂ (at O239, which was bonded to two Si)", "note": "In HSE06's charge +2 and +1 the stack has rebonded well beyond the defect, and an atom over 5 Å away has moved by over 1 Å. Its energy and levels include that rearrangement.", "HSE06": 4.41, "HISS": 4.11, "r²SCAN": 5.4}, {"member": "3.1 Å into the amorphous SiO₂ from interface 1, β-Ga₂O₃(010) under amorphous SiO₂ (at O248, which was bonded to two Si)", "note": "In r²SCAN charge +2 lies 0.79 eV lower, by its relaxation alone, once the defect has moved to a site nearby, which isn't counted here. In r²SCAN charge +1 lies 1.13 eV lower, by its relaxation alone, once the defect has moved to a site nearby, which isn't counted here.", "HSE06": 3.92, "HISS": 3.77, "r²SCAN": 4.82}, {"member": "4.3 Å into the amorphous SiO₂ from interface 1, β-Ga₂O₃(010) under amorphous SiO₂ (at O272, which was bonded to two Si)", "note": "In r²SCAN charge +2 lies 0.33 eV lower, by its relaxation alone, once the defect has moved to a site nearby, which isn't counted here. A cell of twice the area moves HSE06's energy of charge +2 by +0.24 eV, so the values aren't converged to better than that.", "HSE06": 3.73, "HISS": 3.51, "r²SCAN": 4.68}, {"member": "5.8 Å into the amorphous SiO₂ from interface 1, β-Ga₂O₃(010) under amorphous SiO₂ (at O247, which was bonded to two Si)", "note": "In HSE06's charge +2 the stack has rebonded well beyond the defect, and an atom over 5 Å away has moved by over 1 Å. Its energy and levels include that rearrangement. A cell of twice the area moves HSE06's energy of charge +2 by +0.35 eV, so the values aren't converged to better than that.", "HSE06": 3.68, "HISS": 3.43, "r²SCAN": 4.66}], "agreement": {"margin": 0.05, "all methods": {"on_each_member's_sign": {"agree": 10, "disagree": 0}, "on_each_pair's_order": {"agree": 43, "disagree": 0, "too_close_to_tell": 2}}, "HISS against HSE06": {"on_each_member's_sign": {"agree": 10, "disagree": 0}, "on_each_pair's_order": {"agree": 43, "disagree": 0, "too_close_to_tell": 2}, "mean_difference": -0.242, "mean_absolute_difference_as_percent_of_the_mean_size": 9.1, "mean_absolute_difference_in_changes_between_members_as_percent_of_their_mean_size": 5.8}, "r²SCAN against HSE06": {"on_each_member's_sign": {"agree": 10, "disagree": 0}, "on_each_pair's_order": {"agree": 43, "disagree": 0, "too_close_to_tell": 2}, "mean_difference": 1.0, "mean_absolute_difference_as_percent_of_the_mean_size": 37.5, "mean_absolute_difference_in_changes_between_members_as_percent_of_their_mean_size": 4.9}}}, {"quantity": "the formation energy of charge 0, in eV, with atoms exchanged with their elements", "methods_and_checks": ["Plane-wave PAW DFT, with waves that fade out about a cutoff of 510 eV and end at 561, the one k-point (¼, ¼, ¼) and 0.01 eV of Gaussian smearing. The meta-GGA r²SCAN and the screened hybrid HSE06 each relaxed all the atoms, at a fixed lattice. Each cell is a periodic stack of 200 to 350 atoms or so, and a charge's images are corrected for in a model of layered dielectrics. Each charge has the lowest form that a search found near that site with the charge kept at the defect. Where a level lies outside the stack's gap, one of its charges is only metastable, and may lie several eV over a form that gives its carrier to the bands. A layer's band edges are calculated apart, in the same functional on a k-mesh, and lined up by the potential at its inner atoms. They are the bulk material's, and lack a thin layer's confinement, though a monolayer's are those of the lone sheet. A crystal's have r²SCAN's shift from spin–orbit coupling, which nothing else has, and a glass's lie in the tails of its bands. Against 10 measured levels of dangling bonds at Si and SiC under SiO₂, HSE06 was 0.58 eV off on average (28% of the gap). That failed our check, as it did no better between like cases than predicting no change. On Si its +1/0 levels were on average 0.31 eV too low (28%), and its 0/−1 levels 0.13 eV too high (12%). On SiC those of a C adatom over a second-layer C, which may not be the measured centre, were 2.01 eV too high (62%). Against 46 measured levels of main-group defects in bulk crystals, placed in the middle of such stacks' channels, HSE06 gave a value for 43, and was 0.13 eV off on average (7% of the gap). That missed our marks, but beat predicting no change between like cases. Against 24 measured levels of transition metals placed likewise, HSE06 was 0.18 eV off on average (13% of the gap). That passed our check. Against 9 measured levels in insulators, which are less surely assigned, HSE06 gave a value for 7, and was 0.54 eV off on average (8% of the insulator's calculated gap), mostly too low. That missed our marks, but beat predicting no change between like cases. Against 36 measured valence offsets at insulators, HSE06 was 0.73 eV off on average (36% of their size), mostly too low. That missed our marks, but beat predicting no change between like cases. HSE06's isotropic hyperfine couplings were a median of 22% from 9 measured ones. That missed our marks, but beat predicting no change between like cases."], "members": [{"member": "5.3 Å into the β-Ga₂O₃ from interface 1, β-Ga₂O₃(010) under amorphous SiO₂ (at O73, which was bonded to three Ga)", "note": "In charge 0 the atoms ended in different forms in HSE06 and r²SCAN, so part of their difference is one of structure.", "HSE06": 4.6, "HISS": 5.03, "r²SCAN": 4.79}, {"member": "3.7 Å into the β-Ga₂O₃ from interface 1, β-Ga₂O₃(010) under amorphous SiO₂ (at O99, which was bonded to three Ga)", "HSE06": 4.64, "HISS": 5.04, "r²SCAN": 4.85}, {"member": "2.4 Å into the β-Ga₂O₃ from interface 1, β-Ga₂O₃(010) under amorphous SiO₂ (at O134, which was bonded to four Ga)", "HSE06": 4.01, "HISS": 4.5, "r²SCAN": 4.21}, {"member": "0.9 Å into the β-Ga₂O₃ from interface 1, β-Ga₂O₃(010) under amorphous SiO₂ (at O220, which was bonded to three Ga)", "HSE06": 4.27, "HISS": 4.73, "r²SCAN": 4.43}, {"member": "0.8 Å into the β-Ga₂O₃ from interface 1, β-Ga₂O₃(010) under amorphous SiO₂ (at O229, which was bonded to two Ga and one Si)", "note": "In HSE06's charge +2 the stack has rebonded well beyond the defect, and an atom over 5 Å away has moved by over 1 Å. Its energy and levels include that rearrangement.", "HSE06": 5.17, "HISS": 5.6, "r²SCAN": 5.28}, {"member": "0.4 Å into the amorphous SiO₂ from interface 1, β-Ga₂O₃(010) under amorphous SiO₂ (at O270, which was bonded to two Ga and one Si)", "note": "A cell of twice the area moves HSE06's energy of charge +2 by -0.29 eV and +1 by -0.28 eV, so the values aren't converged to better than that.", "HSE06": 4.48, "HISS": 4.89, "r²SCAN": 4.59}, {"member": "1.5 Å into the amorphous SiO₂ from interface 1, β-Ga₂O₃(010) under amorphous SiO₂ (at O239, which was bonded to two Si)", "note": "In HSE06's charge +2 and +1 the stack has rebonded well beyond the defect, and an atom over 5 Å away has moved by over 1 Å. Its energy and levels include that rearrangement.", "HSE06": 5.36, "HISS": 5.84, "r²SCAN": 5.5}, {"member": "3.1 Å into the amorphous SiO₂ from interface 1, β-Ga₂O₃(010) under amorphous SiO₂ (at O248, which was bonded to two Si)", "note": "In r²SCAN charge +2 lies 0.79 eV lower, by its relaxation alone, once the defect has moved to a site nearby, which isn't counted here. In r²SCAN charge +1 lies 1.13 eV lower, by its relaxation alone, once the defect has moved to a site nearby, which isn't counted here.", "HSE06": 5.05, "HISS": 5.5, "r²SCAN": 5.21}, {"member": "4.3 Å into the amorphous SiO₂ from interface 1, β-Ga₂O₃(010) under amorphous SiO₂ (at O272, which was bonded to two Si)", "note": "In r²SCAN charge +2 lies 0.33 eV lower, by its relaxation alone, once the defect has moved to a site nearby, which isn't counted here. A cell of twice the area moves HSE06's energy of charge +2 by +0.24 eV, so the values aren't converged to better than that.", "HSE06": 5.01, "HISS": 5.44, "r²SCAN": 5.22}, {"member": "5.8 Å into the amorphous SiO₂ from interface 1, β-Ga₂O₃(010) under amorphous SiO₂ (at O247, which was bonded to two Si)", "note": "In HSE06's charge +2 the stack has rebonded well beyond the defect, and an atom over 5 Å away has moved by over 1 Å. Its energy and levels include that rearrangement. A cell of twice the area moves HSE06's energy of charge +2 by +0.35 eV, so the values aren't converged to better than that.", "HSE06": 5.42, "HISS": 5.9, "r²SCAN": 5.6}], "agreement": {"margin": 0.05, "all methods": {"on_each_member's_sign": {"agree": 10, "disagree": 0}, "on_each_pair's_order": {"agree": 43, "disagree": 0, "too_close_to_tell": 2}}, "HISS against HSE06": {"on_each_member's_sign": {"agree": 10, "disagree": 0}, "on_each_pair's_order": {"agree": 43, "disagree": 0, "too_close_to_tell": 2}, "mean_difference": 0.446, "mean_absolute_difference_as_percent_of_the_mean_size": 9.3, "mean_absolute_difference_in_changes_between_members_as_percent_of_their_mean_size": 6.5}, "r²SCAN against HSE06": {"on_each_member's_sign": {"agree": 10, "disagree": 0}, "on_each_pair's_order": {"agree": 43, "disagree": 0, "too_close_to_tell": 2}, "mean_difference": 0.167, "mean_absolute_difference_as_percent_of_the_mean_size": 3.5, "mean_absolute_difference_in_changes_between_members_as_percent_of_their_mean_size": 7.9}}}]}